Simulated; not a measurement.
{"formula": "BaRh6Sb4", "space_group": "P-6m2", "property": "optical response and colour of a metal", "method": {"name": "r²SCAN", "program": "dft", "known_error": "In our tests on 21 metals, its reflectance near 633 nm missed the measured one by 4 percentage points in the median, but by 19 to 28 in copper, TiN and AuAl₂, and in an earlier test by 38 in VN."}, "notes": ["The spectrum is that of independent particles, without local fields or spin–orbit coupling. The free electrons' damping isn't calculated, but taken as 0.1 eV. The transitions between bands are smeared by 0.1 eV, and their lifetimes, which would smooth peaks and dips, are left out.", "A reflectance is a flat surface's at normal incidence, and the colour is that of its mirror reflection in daylight. They and ε are means over polarisations. The film is free-standing and has that mean ε, and the sunlight is AM1.5G. The sphere is far smaller than the wavelength, and a value for a range is a mean over photon energy.", "The lowest plasmon is taken as the first energy at which ε₁ rises through zero with an ε₂ under 2, or under 5 if that zero is sharp. The strongest peak of energy loss can lie far higher. Over 8 eV ε₁ often grazes zero, so the plasmon can be many eV wide, and another zero could have counted. Its energy hasn't been tested against measurement."], "values": {"unscreened_plasma_energy_of_free_electrons_eV": 3.07, "least_unscreened_plasma_energy_over_polarisations_eV": 2.94, "polarisation_of_plasmon_and_onset": "along c", "lowest_plasmon_eV": 16.16, "interband_onset_eV": null, "reflectance_percent": {"450 nm": 45, "550 nm": 55, "633 nm": 53, "650 nm": 52}, "permittivity_at_633_nm": {"ε1": 4.0, "ε2": 22}, "interband_ε2": {"0.5 eV": 40, "0.75 eV": 24, "1 eV": 25, "1.25 eV": 25, "1.5 eV": 25, "2 eV": 22, "3 eV": 13, "5 eV": 7.6}, "colour_CIELAB": {"L*": 78, "a*": -4, "b*": 8, "C*": 9}, "sunlight_absorbed_by_an_opaque_piece_percent": 47, "daylight_through_a_10_nm_film_percent": 22, "width_of_hyperbolic_range_eV": 0.0, "absorption_of_a_small_sphere_in_water_um2_per_um3": {"400 to 700 nm": 16, "700 to 1350 nm": 5.0}, "mean_interband_ε2_from_800_to_2500_nm": 26}, "structure": {"cell": {"a": 7.626, "c": 4.116}, "sites": [["Ba", "1a", 0, 0, 0], ["Rh", "3j", 0.5353, 0.4647, 0], ["Rh", "3k", 0.2055, 0.7945, 0.5], ["Sb", "1c", "1/3", "2/3", 0], ["Sb", "3k", 0.8058, 0.1942, 0.5]], "relaxed_in": "r²SCAN", "starting_structure": "a calculated one, made by putting other elements into a structure from the Materials Project or the Crystallography Open Database and relaxing it with the learned potential PET-OMat"}, "ground_state": {"method": "r²SCAN", "program": "dft", "energy_above_hull_meV_per_atom": 25, "magnetic_order": "none"}, "notes_on_the_results": {"notes": ["The free electrons' plasma energy is 3.07 eV (2.9 across c and 3.3 along c). The plasmon is given for light polarised along c, where the crystal conducts best. That polarisation's ε₁ first rises through zero at 0.89 eV, but with an ε₂ of 15 that is too damped to count as a plasmon. The lowest zero that is sharp, or has little loss, is the plasmon at 16.16 eV.", "For light polarised along c, the ε₂ of the transitions between bands is already over 1 at 0.3 eV, the lowest energy that is looked at, so no onset is given. A clear window, in which it stays under 1 just above the plasmon, is looked for only where the plasmon lies under 5 eV.", "The absorption of a small sphere of it in water has no strong, clear peak between 0.5 and 5 eV, but rises to 53 μm² per μm³ by 5 eV. The sphere's plasmon needs ε₁ near −3.5 and a small ε₂.", "From 7.26 eV to 8 eV, the highest that is looked at, ε₁ is negative for one polarisation and positive for another, and that is the widest of several such stretches. But to count as hyperbolic it has to be larger in size than ε₂ in both, and no such range is 0.05 eV wide. Within that stretch it comes nearest at 7.84 eV, where ε is −0.66 + 5.6i across c and 0.51 + 5.1i along c."]}, "run_times": {"this_property": ["r²SCAN single point with independent-particle optics (11 atoms, 396 k-points, 184 bands, k·p interpolation between the k-points): 2.7 min on 4 vCPUs (AMD EPYC)."]}}